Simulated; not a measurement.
{"formula": "Zr3N4", "space_group": "I-43d", "property": "relaxed structure and ground state", "method": {"name": "PBEsol", "program": "VASP 6.6.1", "in_general": "The crystal is relaxed with density functional theory in VASP, a plane-wave PAW code, using PBEsol, a GGA functional, with spin. DFT starts from a learned potential's guess (PET-MAD or PET-OMat) where that lies near the starting structure, and from the starting structure too where the guess goes far. A few collinear magnetic orders are tried wherever a moment survives, and the relaxation keeps the starting symmetry unless such an order lowers it. All this is at 0 K, for perfectly ordered crystals, without zero-point energy, spin–orbit coupling, a Hubbard U or long-range dispersion forces. VASP gives the energies, forces and stresses, and our own optimiser moves the atoms and the cell, with the stress corrected for the finite cutoff."}, "values": {"volume_Å3_per_atom": 10.76, "density_g_per_cm3": 7.27, "formation_energy_eV_per_atom": -1.697, "band_gap_eV": 0.75, "least_direct_gap_eV": 0.75, "magnetic_order": "none"}, "structure": {"cell": {"a": 6.704}, "sites": [["Zr", "12a", 0.375, 0, 0.25], ["N", "16c", 0.0709, 0.0709, 0.0709]], "relaxed_in": "PBEsol", "starting_structure": "a measured one from the Crystallography Open Database", "before_relaxation": {"space_group": "I-43d", "cell": {"a": 6.74}, "sites": [["Zr", "12a", 0.375, 0, 0.25], ["N", "16c", 0.063, 0.063, 0.063]]}}, "measured": ["Measured at an unlisted temperature: a = 6.740 Å (Zerr et al., Nature Materials, 2003; COD 1533301). That crystal was made under high pressure. The relaxed volume is 1.6% smaller. In the measured cell, the relaxed fractional coordinates put every atom within 0.10 Å of its measured place."], "notes_on_the_results": {"notes": ["Relaxed Zr₃N₄: space group I-43d, 14 atoms in the primitive cell, 10.76 Å³ per atom, 7.27 g/cm³", "Neighbours: Zr has 8 N (4 at 2.23 and 4 at 2.41 Å) and 12 Zr (8 at 3.14 and 4 at 3.75 Å). N has 6 Zr (3 at 2.23 and 3 at 2.41 Å).", "Formation energy: −1.697 eV per atom, from hcp Zr (space group P6_3/mmc) and N₂ molecules.", "Magnetism: no moments survive from a start with parallel spins.", "Band gap (PBEsol): 0.75 eV, direct, at Γ."]}, "run_times": {"this_calculation": ["VASP, PBEsol single point, 3 runs (14 atoms): from 29 s (5×5×5 k-mesh) to 45 s (6×6×6 k-mesh) on 16 vCPUs (AMD EPYC), summing to 1.9 min.", "The learned potential PET-OMat, finite-difference Hessian to precondition DFT's relaxation (14 atoms): 6 s on 4 vCPUs (Intel Xeon).", "VASP, PBEsol relaxation (14 atoms, 4×4×4 k-mesh, 5 steps): 72 s on 16 vCPUs (Intel Xeon).", "VASP, PBEsol single point with band energies (14 atoms, 5×5×5 k-mesh, bands at 49 k-points): 64 s on 16 vCPUs (AMD EPYC).", "Together these used 66 vCPU-minutes."]}}